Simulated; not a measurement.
{"formula": "Ag3BiTe4", "space_group": "C2/m", "property": "surface energy and work function", "of": {"face": "(1 1 0)", "termination": "half a plane of Ag, with 2 Te at 1.64 Å beneath it as cut"}, "method": {"name": "r²SCAN+rVV10 on a slab", "program": "dft", "known_error": "In our r²SCAN tests, work functions were 0.2 eV too low on average and up to 0.7 (37 faces of 16 crystals), and five elements' mean surface energies within 21% of measurement; compounds' are untested."}, "notes": ["The surface stress is rough: in our test on one face of a metal, it went from 0.8 to 1.9 N/m with the mesh and the thickness.", "The cut leaves half of one plane on each side, and a face that ends in a whole plane can have very different values.", "The cut breaks 18.9 Ag–Te (2.76 to 3.36 Å) bonds per nm², for the two new faces together.", "The slab is bare and stoichiometric. A learned potential (PET-OMat) chose its cut and starting positions, from which r²SCAN+rVV10 relaxed it, with its middle held. A reconstruction may have been missed, and no other thickness was tried.", "The values leave out spin–orbit coupling."], "caution": "Some of these results are doubtful; see the notes after them.", "structure": {"cell": {"a": 11.751, "b": 8.453, "c": 4.378, "beta": 89.91}, "sites": [["Ag", "2a", 0, 0, 0], ["Ag", "4f", 0.25, 0.25, 0.5], ["Bi", "2b", 0, 0.5, 0], ["Te", "4h", 0, 0.2375, 0.5], ["Te", "4i", 0.24, 0, 0.9053]], "relaxed_in": "r²SCAN+rVV10", "starting_structure": "a calculated one from the Alexandria database", "slab": {"atoms": 32, "thickness_A": 13.7, "surface_cell": {"a": 8.46, "b": 8.45, "gamma": 117.7}}}, "values": {"surface_energy_J_per_m2": 0.42, "work_function_eV": 5.12, "tensile_surface_stress_averaged_over_directions_N_per_m": -0.1, "outer_atoms_move_out_from_slab_middle_A": {"Ag": {"least": -1.85, "greatest": -1.29}}}, "ground_state": {"method": "r²SCAN+rVV10", "program": "dft", "energy_above_hull_meV_per_atom": 42, "magnetic_order": "none"}, "notes_on_the_results": {"notes": ["Relaxing forms new Ag–Ag bonds of 2.86 Å.", "It moves Ag atoms by up to 1.9 Å, so the values are of a face that has rearranged, and may no longer end as it was cut."]}, "run_times": {"this_property": ["The learned potential PET-OMat, first guess at the structure, which DFT may not use (8 atoms): 9 s on 4 vCPUs (Intel Xeon).", "The learned potential PET-OMat, screening and relaxations of candidate slabs, 3 runs (at most 112 atoms): from 96 s (1 face) to 3.8 min (13 faces) on 16 vCPUs, summing to 7.2 min.", "r²SCAN+rVV10 relaxation in a fixed cell (32 atoms, 25 k-points, cell with vacuum, 6 steps): 6 s on one H100 GPU.", "r²SCAN+rVV10 relaxation in a fixed cell (48 atoms, 15 k-points, cell with vacuum, 8 steps): 3.2 min on 16 vCPUs (AMD EPYC).", "r²SCAN+rVV10 single point, 5 runs: from 23 s (8 atoms, 1,092 k-points) to 2.1 min (48 atoms, 32 k-points, cell with vacuum) on 16 vCPUs (AMD EPYC), summing to 5.9 min.", "r²SCAN+rVV10 relaxation in a fixed cell, 4 runs (cell with vacuum): from 59 s (24 atoms, 45 k-points, 5 steps) to 2.4 min (48 atoms, 20 k-points, 6 steps) on 16 vCPUs (AMD EPYC), summing to 6.6 min.", "r²SCAN+rVV10 single point, 6 runs: from 25 s (8 atoms, 960 k-points) to 79 s (48 atoms, 35 k-points, cell with vacuum) on 16 vCPUs (AMD EPYC), summing to 5.5 min.", "Together these used 7.6 vCPU-hours and 6 s of an H100.", "These runs were for 6 cuts of its faces together."]}}